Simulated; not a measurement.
{"formula": "Cu3Co9O16", "space_group": "C222", "property": "relaxed structure and formation energy", "method": {"name": "r²SCAN+U (U = 3 eV on Cu and 2.3 eV on Co)", "program": "dft", "known_error": "On oxides, oxysalts and halides of mono- and divalent Cu in our tests, each left out of the fit of its elements' energies, it missed measured formation enthalpies by 0.02 eV per atom on average. Its competing phases and elements may have used any of our builds. Put on one zero, their energies agreed within 0.13 meV per atom in nine of ten, but about one magnetic run in fifty ended in another state."}, "notes": ["The hull is built from a list of measured and predicted phases of these elements, in the same method. Most of those were relaxed by a learned potential and then loosely by DFT, which in a few left the potential's cell as it was.", "The energies of the metals with a U, and of O₂, F₂ and Cl₂, each have a shift that is fitted to measured formation enthalpies.", "A label such as Cu1 counts that element's sites, in the structure's order.", "The formation energy is relative to Cu's fitted energy, Co's fitted energy and O₂'s fitted energy.", "Our list of phases has no other structure of this formula, so none was compared.", "Its gap is called direct or indirect in the zone of the magnetic cell, which is twice as large as the crystal's primitive cell and folds its bands.", "In our tests on ten oxides and oxychlorides of divalent Cu, the gap in r²SCAN with a U missed measured ones by 0.4 eV on average, and was from 1.0 too narrow to 0.4 too wide.", "r²SCAN+U can choose the wrong magnetic order, or give one to a crystal that really has none.", "Where Cu is beyond divalent, the gap and the moments can be false: r²SCAN with a U gave both to LaCuO₃, whose films are paramagnetic metals (Wang et al., arXiv:2504.07369, 2025)."], "caution": "Some of these results are doubtful; see the notes after them.", "values": {"formation_energy_eV_per_atom": -1.151, "energy_above_hull_meV_per_atom": 5, "band_gap_eV": 1.19, "gap_is_direct": true, "least_direct_gap_eV": 1.19, "density_g_per_cm3": 6.23, "volume_Å3_per_atom": 9.3, "magnetic_order": "antiferromagnetic", "kind_of_order_is_decided_in_this_method": true, "net_moment_μB_per_formula_unit": 0.0, "dimensions_of_bonding": 3, "is_polar": false, "nearest_neighbours_Å": {"Co–O": 1.89, "Cu–O": 1.94}, "neighbours": {"Cu1 and Cu2": "4 O at 1.94 Å [CuO₄ tetrahedron, angles 104 to 121°]", "Co1": "4 O at 1.94 Å [CoO₄ tetrahedron, angles 105 to 118°]", "Co2 and Co3": "6 O at 1.89 to 1.92 Å [CoO₆ octahedron, angles 80 to 100°]", "O1, O2 and O4": "3 Co at 1.91 to 1.92 Å and 1 Cu at 1.94 Å", "O3": "4 Co (1 at 1.89, 2 at 1.92 and 1 at 1.94 Å)"}, "shortest_distances_of_other_pairs_Å": {"Co–Co": 2.81, "Cu–Co": 3.21, "Cu–Cu": 3.49}, "lowest_mixture_of_other_formulas": [{"formula": "Co3O4", "space_group": "Fd-3m", "share_of_atoms": 0.75, "formation_energy_eV_per_atom": -1.309, "structure_is_from": "the Materials Project"}, {"formula": "CuO", "space_group": "C2/c", "share_of_atoms": 0.214, "formation_energy_eV_per_atom": -0.813, "structure_is_from": "the Materials Project"}, {"formula": "O2", "share_of_atoms": 0.036}], "energy_above_that_mixture_meV_per_atom": 5}, "structure": {"cell": {"a": 7.644, "b": 8.253, "c": 8.254}, "sites": [["Cu", "2a", 0, 0, 0], ["Cu", "4k", 0.25, 0.25, 0.7501], ["Co", "2c", 0.5, 0, 0.5], ["Co", "8l", 0.1256, 0.3754, 0.125], ["Co", "8l", 0.1242, 0.1256, 0.3747], ["O", "8l", 0.1235, 0.3942, 0.8942], ["O", "8l", 0.1244, 0.1057, 0.6057], ["O", "8l", 0.1302, 0.3575, 0.3568], ["O", "8l", 0.1257, 0.1447, 0.1441]], "relaxed_in": "r²SCAN+U (U = 3 eV on Cu and 2.3 eV on Co)", "before_relaxation": {"source": "a calculated one from the Materials Project", "space_group": "C222", "cell": {"a": 8.151, "b": 8.281, "c": 8.205}, "sites": [["Cu", "2a", 0, 0, 0], ["Cu", "4k", 0.25, 0.25, 0.751], ["Co", "2c", 0.5, 0, 0.5], ["Co", "8l", 0.1247, 0.3755, 0.1228], ["Co", "8l", 0.1257, 0.126, 0.3724], ["O", "8l", 0.112, 0.3915, 0.8909], ["O", "8l", 0.1169, 0.1127, 0.6133], ["O", "8l", 0.1331, 0.3633, 0.3592], ["O", "8l", 0.1385, 0.1423, 0.1361]]}}, "notes_on_the_results": {"notes": ["DFT reaches this structure both by itself and after a learned potential has taken the relaxation's first steps. No distortion of lower symmetry was looked for, except any that an order of spins or orbitals brings, so the crystal may be unstable against one.", "Through its 4 O, each Cu shares corners with 12 Co. Through its 4 O, Co1 shares corners with 12 Co (Co–O–Co 115 to 123°). Through its 6 O, Co2 shares edges with 6 Co, and corners with 5 Cu and 1 Co (Co–O–Co 123°). Through its 6 O, Co3 shares edges with 6 Co, and corners with 4 Cu and 2 Co (Co–O–Co 115 to 123°).", "In its magnetic order, a distortion shifts atoms by up to 0.01 Å, which is averaged out in the structure that is given. Before that averaging, Cu2 has 4 O (1 at 1.93, 2 at 1.94 and 1 at 1.95 Å).", "Occupations of the d shells' natural orbitals, out of 1 for each spin, with U = 2.3 eV on Co and 3 eV on Cu: Cu1, majority 0.99 × 5 and minority 0.99 × 4, 0.34; Cu2, majority 0.99 × 5 and minority 0.99 × 4, 0.34; Co1, majority 0.99 × 5 and minority 0.98 × 2, 0.13, 0.10 × 2; Co2, 0.99 × 3, 0.34, 0.33 in both spins. Other sites are left out.", "The electrons with a U may settle in several states, and this is the lowest that a search found in this cell."]}, "run_times": {"relaxation_and_ground_state": ["The learned potential PET-OMat, first guess at the structure, which DFT may not use (28 atoms): 13 s on 4 vCPUs (AMD EPYC).", "r²SCAN+U single point, with its SCF unconverged (28 atoms, 32 k-points, spin-polarised): 5.1 min on 4 vCPUs (AMD EPYC).", "r²SCAN+U single point, with its SCF unconverged, 2 runs (56 atoms, 84 k-points, spin-polarised): 43 to 50 min each on 16 vCPUs (AMD EPYC).", "r²SCAN+U single point, 3 runs (spin-polarised): from 2.1 min (28 atoms, 32 k-points) to 6.1 min (56 atoms, 12 k-points, light settings) on 16 vCPUs (AMD EPYC), summing to 13 min.", "r²SCAN+U single point, 3 runs (28 atoms): from 60 s (72 k-points, light settings) to 4.8 min (32 k-points, spin-polarised) on 4 vCPUs (AMD EPYC), summing to 9.6 min.", "r²SCAN+U single point, 4 runs (56 atoms, spin-polarised): from 11 min (54 k-points, light settings) to 29 min (84 k-points) on 32 vCPUs, summing to 85 min.", "r²SCAN+U search for the lowest filling of the orbitals, 4 runs (28 atoms, spin-polarised, light settings): from 16 min (16 k-points) to 61 min (8 k-points) on 4 vCPUs (AMD EPYC), summing to 2.6 h.", "r²SCAN+U search for the lowest filling of the orbitals, 2 runs (56 atoms, 8 k-points, spin-polarised, light settings): 78 s to 7.4 min each on 16 vCPUs (AMD EPYC).", "r²SCAN+U single point, 13 runs (28 atoms): from 40 s (75 k-points, light settings) to 2.2 min (32 k-points, spin-polarised) on 4 vCPUs (AMD EPYC), summing to 18 min.", "r²SCAN+U single point, 61 runs (spin-polarised): from 19 s (56 atoms, 12 k-points, light settings) to 10 min (56 atoms, 54 k-points, light settings) on 16 vCPUs, summing to 1.9 h.", "r²SCAN+U relaxation, 8 runs (spin-polarised): from 49 s (28 atoms, 32 k-points, 7 steps) to 18 min (56 atoms, 45 k-points, 22 steps) on 16 vCPUs (AMD EPYC), summing to 41 min.", "r²SCAN+U single point with band energies, 2 runs (56 atoms, 84 k-points, spin-polarised): 4.4 min (bands at 61 k-points) and 4.7 min (bands at 108 k-points) on 16 vCPUs (AMD EPYC).", "Together these used 133 vCPU-hours."]}}